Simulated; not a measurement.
{"formula": "BaAg4Sn6", "space_group": "P-6m2", "property": "Bader charges", "method": {"name": "r²SCAN, with Bader's analysis of the density", "program": "our DFT code", "known_error": "In our tests on over 100 crystals, our DFT code's and VASP's mean charges of an element differed by 0.01 e in the median, and by about 0.3 e at most, in perchlorates, where our DFT code's match a calculation with all the electrons."}, "notes": ["Sites are numbered by element in the order of the structure's list, and are given only where an element's atoms differ by 0.05 e or more.", "A Bader charge is not an oxidation state: in a salt it's usually smaller, and in an alloy it also counts how the atoms share the space.", "Our own script averages the atoms' charges, and gives any maximum of the density on a bond between two like atoms of a non-metal or metalloid to those atoms.", "Electrons between the atoms, as in an electride, count as an atom's unless the density has a maximum there.", "The values leave out spin–orbit coupling.", "The remaining notes are on the crystal's structure and ground state.", "r²SCAN puts grey tin, the reference for Sn, about 0.1 eV per atom too far below white tin, the metal (against the real difference in Mehl et al., arXiv:2010.07168). So a metal's formation energy can be about 0.1 eV too high for each Sn atom, as our fit to measured intermetallics also finds, with a wide scatter. That changes its energy above the hull only where elemental Sn is a competing phase."], "structure": {"cell": {"a": 8.402, "c": 4.527}, "sites": [["Ba", "1a", 0, 0, 0], ["Ag", "1c", "1/3", "2/3", 0], ["Ag", "3k", 0.7894, 0.2106, 0.5], ["Sn", "3j", 0.5311, 0.4689, 0], ["Sn", "3k", 0.1983, 0.8017, 0.5]], "relaxed_in": "r²SCAN", "starting_structure": "a calculated one from the Alexandria database"}, "values": {"mean_charges_e": {"Ba": 1.28, "Ag": -0.38, "Sn": 0.04}, "charges_of_unlike_sites_e": {"Ag1": -0.43, "Ag2": -0.36, "Sn1": 0.12, "Sn2": -0.04}, "mean_basin_volumes_Å3": {"Ba": 29.5, "Ag": 22.0, "Sn": 26.6}}, "ground_state": {"method": "r²SCAN", "program": "our DFT code", "energy_above_hull_meV_per_atom": 131, "magnetic_order": "none"}, "run_times": {"this_property": ["Our DFT code, r²SCAN single point with Bader charges (11 atoms, 396 k-points): 74 s on 4 vCPUs (Intel Xeon)."]}}